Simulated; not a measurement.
{"formula": "Cu4FeGe2S7", "space_group": "C2", "property": "piezoelectric response", "method": {"name": "r²SCAN, from the Berry phases and stresses of strained cells, the Born charges and the vibrations at Γ, at 0 K, with those charges from Berry phases, and with the electronic permittivity in PBEsol+U (U = 3.5 eV on Fe), in its magnetic order and averaged over that order's domains", "program": "dft", "known_error": "In our tests of r²SCAN on three crystals like wurtzite, d₃₃ was 2 to 20% from the measured one, and a soft crystal's coefficients, or those whose electrons' and atoms' parts largely cancel, can be much further off; none of those tests was on a magnet."}, "notes": ["The coefficients are the independent ones of one structural domain, in Voigt's notation, with x along a and y in the plane of a and b. e is for a held strain, and d for a free crystal. Both change sign in the inverted crystal.", "The remaining notes are on the crystal's structure and ground state.", "r²SCAN can choose the wrong magnetic order, or give one to a crystal that really has none."], "caution": "Some of these results are doubtful; see the notes after them.", "values": {"largest_longitudinal_e_C_per_m2": 0.06, "largest_longitudinal_d_pC_per_N": 0.5, "largest_shear_d_pC_per_N": 0.8, "size_of_hydrostatic_d_pC_per_N": 0.5, "largest_longitudinal_g_mV_m_per_N": 3.8, "largest_thickness_coupling_k2_percent": 0.0, "largest_shear_thickness_coupling_k2_percent": 0.0, "largest_clamped_film_e31f_C_per_m2": 0.05, "largest_harvesting_figure_GPa": 0.02, "e_C_per_m2": {"e14": -0.04, "e16": 0.04, "e21": 0.02, "e22": 0.03, "e23": 0.06, "e25": 0.01, "e34": 0.04, "e36": 0.03}, "d_pC_per_N": {"d14": -0.7, "d16": 0.8, "d21": 0.0, "d22": -0.1, "d23": 0.5, "d25": 0.1, "d34": 0.7, "d36": 0.6}, "elastic_constants_GPa": {"C11": 130, "C12": 67.5, "C13": 49.5, "C22": 112, "C23": 70.2, "C33": 127, "C44": 51.5, "C55": 31.4, "C66": 50.6, "C15": -13.3, "C25": -2.4, "C35": 11.4, "C46": -2.2}}, "structure": {"cell": {"a": 11.708, "b": 5.315, "c": 8.343, "beta": 98.55}, "sites": [["Cu", "4c", 0.1422, 0, 0.4335], ["Cu", "4c", 0.2118, 0.5029, 0.1429], ["Fe", "2a", 0, 0.0105, 0], ["Ge", "4c", 0.0754, 0.5195, 0.7167], ["S", "2b", 0, 0.2617, 0.5], ["S", "4c", 0.0705, 0.7556, 0.2168], ["S", "4c", 0.1445, 0.2593, 0.9229], ["S", "4c", 0.2171, 0.7508, 0.6444]], "relaxed_in": "r²SCAN", "starting_structure": "a calculated one from the Open Quantum Materials Database"}, "ground_state": {"method": "r²SCAN", "program": "dft", "energy_above_hull_meV_per_atom": 0, "magnetic_order": "antiferromagnetic"}, "notes_on_the_results": {"notes": ["Those differ slightly, which adds to the error of any difference between the runs, and can by itself fail a check.", "Perturbation theory here doesn't take r²SCAN with spin, so the electronic permittivity, on which k² and g rest in part, is PBEsol+U's. HSE06 gave no electronic permittivity. The response to a field didn't converge with the k-points of our usual mesh, and no finer one was run. So PBEsol stood in for HSE06, with a U of 3.5 eV on Fe. In our tests PBEsol+U's value was 8 to 34% above HSE06's in seven magnets, and 81% in one with a narrow gap, so it doesn't compare well with another crystal's in HSE06.", "The longitudinal e is largest in size along (x, y, z) = (−0.13, 0.65, 0.75), at +0.06 C/m². Of that, +0.42 comes from the electrons with the atoms held, and −0.36 from the atoms' shifts.", "A plate's most nearly longitudinal thickness vibration has a coupling k² of under 0.1%, however the plate is cut. A shear thickness vibration's k² is under 0.1% in any cut.", "In a film that its substrate holds in the plane, the transverse coefficient e₃₁,f, which is the charge on its faces for a stretch in the plane, is up to 0.05 C/m² in size, with the film's normal along (x, y, z) = (0.72, 0.43, 0.54). The harvesting figure e₃₁,f²/ε is under 0.1 GPa.", "In size, the largest longitudinal d is 0.5 pC/N, along (x, y, z) = (−0.09, 0.57, 0.82). The largest voltage coefficient g of a plate with electrodes on its faces, which is d over the free crystal's permittivity, both along its normal, is 3.8 mV m/N, along (x, y, z) = (−0.19, 0.58, 0.80). The largest shear coefficient of any cut is 0.8 pC/N in size, with the field along (x, y, z) = (−0.80, 0.00, 0.61), and the shear in a plane that contains the field. The hydrostatic coefficient, which is the polarisation that an equal pressure on all sides gives, is 0.5 pC/N in size. For a field along the polar axis, in whichever sense gives the larger result, the least of the three principal strain coefficients is −0.1 pC/N. That is no further from zero than its error of 0.8 pC/N, so its sign isn't settled.", "No total e here reaches 0.1 C/m², and two programs' values can differ by 0.02 C/m², so e and the figures that follow from it are rough.", "For comparison, the crystal was relaxed again and calculated wholly in PBEsol, with a U of 3.5 eV on Fe. Its volume there is 1.5% smaller. Its gap on the k-mesh is then 0.65 eV. That gives a largest longitudinal e of 0.07 C/m² and d of 0.6 pC/N. That relaxation, and any run in PBEsol with phonons or Berry phases, count in this record's times, but not in its values.", "The remaining notes are on the crystal's structure and ground state.", "Without a U, the gap in r²SCAN of a compound with moments on an open d shell can be several times too narrow."]}, "run_times": {"this_property": ["r²SCAN finite-difference Γ-point phonons with their ground state (28 atoms, 60 k-points, spin-polarised): 3.3 h on 16 vCPUs (AMD EPYC).", "r²SCAN single point with Berry-phase polarisation, 85 runs (28 atoms, 120 k-points, spin-polarised): 7.4 to 14 min each on 16 vCPUs, summing to 15 h.", "HSE06 single point (28 atoms, 18 k-points, spin-polarised): 3.2 min on 16 vCPUs (AMD EPYC).", "HSE06 DFPT permittivity and Born charges with their ground state (28 atoms, 18 k-points, spin-polarised): 2.9 h on 32 vCPUs (AMD EPYC).", "PBEsol+U single point, 5 runs (28 atoms, spin-polarised): from 15 s (18 k-points) to 79 s (90 k-points) on 16 vCPUs (AMD EPYC), summing to 3.7 min.", "PBEsol+U search for the lowest filling of the orbitals (28 atoms, 6 k-points, spin-polarised, light settings): 40 s on 4 vCPUs (AMD EPYC).", "PBEsol+U single point with band energies, 4 runs (28 atoms, 90 k-points, spin-polarised): from 46 s (bands at 7 k-points) to 3.5 min (bands at 184 k-points) on 16 vCPUs, summing to 9.0 min.", "PBEsol+U DFPT permittivity and Born charges with their ground state (28 atoms, 90 k-points, spin-polarised): 69 min on 32 vCPUs (Intel Xeon).", "r²SCAN single point with Berry-phase polarisation, 13 runs (28 atoms, 210 k-points, spin-polarised): 2.2 to 3.0 min each on 16 vCPUs (AMD EPYC), summing to 35 min.", "PBEsol+U relaxation (28 atoms, 40 k-points, spin-polarised, 6 steps): 95 s on 16 vCPUs (AMD EPYC).", "PBEsol+U DFPT Γ-point phonons, permittivity and Born charges with their ground state (28 atoms, 90 k-points, further k-points of its own for the field's response, spin-polarised): 61 min on 16 vCPUs (AMD EPYC).", "PBEsol+U single point with Berry-phase polarisation, 13 runs (28 atoms, 210 k-points, spin-polarised): 89 s to 2.8 min each on 16 vCPUs (AMD EPYC), summing to 32 min.", "Together these used 459 vCPU-hours."]}}